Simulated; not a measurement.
{"formula": "Mg30MnSnO32", "space_group": "P4/mmm", "property": "magnetic ground state among collinear orders", "method": {"name": "r²SCAN+U (U = 1.7 eV on Mn)", "program": "dft", "known_error": "On oxides and halides with a U in our tests, it told rightly whether a magnet has a net moment or is an antiferromagnet in 158 of 184, missed measured ordered moments by 0.3 μB on average, and gave an order to 10 of 11 that really have none. Its competing phases and elements may have used any of our builds. Put on one zero, their energies agreed within 0.13 meV per atom in nine of ten, but about one magnetic run in fifty ended in another state."}, "notes": ["The moments are spins alone, and a site's is that within a sphere whose radius is about 0.4 of its atom's shortest bond.", "A label such as O6 counts that element's sites, in the structure's order.", "The values with spin–orbit coupling rest on a further run, with no atom moved and the spins started along c. All the others leave it out.", "In our tests on oxides, the gap in r²SCAN with a U missed measured ones by 0.5 eV on average, and was about as often too wide as too narrow."], "caution": "Some of these results are doubtful; see the notes after them.", "values": {"magnetic_order": "antiferromagnetic", "kind_of_order_is_decided_in_this_method": true, "net_moment_μB_per_formula_unit": 0.0, "site_moments_μB": {"Mn": [4.01, -4.01], "O6": [0.04, -0.04]}, "with_spin_orbit": {"sizes_of_spin_moments_μB": {"Mn": 4.01}}, "without_it_on_the_same_k_points": {"sizes_of_spin_moments_μB": {"Mn": 4.01}}, "list_of_orders": [{"order": "the ground state's order (spins opposed in all of the Mn–Mn pairs at 8.52 Å)", "energy_meV_per_magnetic_atom": -1.1}, {"order": "spins opposed in 2/3 of the Mn–Mn pairs at 8.52 Å", "energy_meV_per_magnetic_atom": -1.0}, {"order": "spins opposed in 1/3 of the Mn–Mn pairs at 8.52 Å", "energy_meV_per_magnetic_atom": -0.9}, {"order": "parallel spins", "energy_meV_per_magnetic_atom": 0}]}, "structure": {"cell": {"a": 8.517, "c": 8.512}, "sites": [["Mg", "1a", 0, 0, 0], ["Mg", "1b", 0, 0, 0.5], ["Mg", "2e", 0, 0.5, 0.5], ["Mg", "2f", 0, 0.5, 0], ["Mg", "4j", 0.2486, 0.2486, 0], ["Mg", "4k", 0.2456, 0.2456, 0.5], ["Mg", "8s", 0.2493, 0, 0.2495], ["Mg", "8t", 0.2441, 0.5, 0.2465], ["Mn", "1c", 0.5, 0.5, 0], ["Sn", "1d", 0.5, 0.5, 0.5], ["O", "2g", 0, 0, 0.2493], ["O", "2h", 0.5, 0.5, 0.235], ["O", "4i", 0, 0.5, 0.2477], ["O", "4l", 0.248, 0, 0], ["O", "4m", 0.2464, 0, 0.5], ["O", "4n", 0.2397, 0.5, 0], ["O", "4o", 0.2291, 0.5, 0.5], ["O", "8r", 0.2504, 0.2504, 0.2501]], "relaxed_in": "r²SCAN+U (U = 1.7 eV on Mn)", "starting_structure": "a calculated one from the Materials Project"}, "ground_state": {"method": "r²SCAN+U", "program": "dft", "energy_above_hull_meV_per_atom": 69}, "notes_on_the_results": {"notes": ["By their coarse meshes of k-points, the list's energies can be several meV off.", "Spins are opposed in all of the Mn–Mn pairs at 8.52 Å and in none at 12.04 Å. The spins form alternating (111) layers, 4.9 Å apart. With its spins parallel, the net moment is 5.00 μB per formula unit, which counts the spin outside the spheres too. The spins lie 8.5 Å or more apart and hardly couple, so they would be paramagnetic at all but the lowest temperatures.", "This is the lowest state found from six collinear starts. The list's distances and energies, per Mn, are from rougher runs with fewer k-points, on the structure relaxed from parallel spins. With the full k-points, and relaxed only where that promised a gain, this state lies 1.0 meV per Mn below parallel spins. Relaxing this order promised next to no gain, so its structure is the one to which the parallel start relaxed."]}}